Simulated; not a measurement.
{"formula": "TaV2Ir", "space_group": "P4_2/mmc", "property": "Bader charges", "method": {"name": "r²SCAN, with Bader's analysis of the density", "program": "our DFT code", "known_error": "In our tests on over 100 crystals, our DFT code's and VASP's mean charges of an element differed by 0.01 e in the median, and by about 0.3 e at most, in perchlorates, where our DFT code's match a calculation with all the electrons."}, "notes": ["A Bader charge is not an oxidation state: in a salt it's usually smaller, and in an alloy it also counts how the atoms share the space.", "Our own script averages the atoms' charges, and gives any maximum of the density on a bond between two like atoms of a non-metal or metalloid to those atoms.", "Electrons between the atoms, as in an electride, count as an atom's unless the density has a maximum there.", "The values leave out spin–orbit coupling."], "values": {"mean_charges_e": {"Ta": 0.78, "V": 0.8, "Ir": -2.38}, "mean_basin_volumes_Å3": {"Ta": 14.1, "V": 11.0, "Ir": 23.1}}, "structure": {"cell": {"a": 4.854, "c": 5.018}, "sites": [["Ta", "2e", 0, 0, 0.25], ["V", "4k", 0.2517, 0.5, 0.5], ["Ir", "2c", 0, 0.5, 0]], "relaxed_in": "r²SCAN", "starting_structure": "a calculated one from the Open Quantum Materials Database"}, "ground_state": {"method": "r²SCAN", "program": "our DFT code", "energy_above_hull_meV_per_atom": 83, "magnetic_order": "none"}, "run_times": {"this_property": ["Our DFT code, r²SCAN single point with Bader charges (8 atoms, 686 k-points): 43 s on 4 vCPUs (Intel Xeon)."]}}